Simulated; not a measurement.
{"formula": "Y2MoO6", "space_group": "C2/c", "property": "spin–orbit splittings at the band edges", "method": {"name": "r²SCAN with spin–orbit coupling", "program": "dft", "known_error": "In our tests on 11 semiconductors with no atom heavier than tellurium, r²SCAN's split-off energies were typically 5% under the measured ones (in Carrier and Wei, arXiv:cond-mat/0403409), while its gaps are usually too narrow, and its spin splittings have had only one test against measurement (Sakano et al., arXiv:1205.3005)."}, "notes": ["The bands, and so the gap, were made self-consistent with spin–orbit coupling, with no atom moved.", "The crystal has an inversion, which with time reversal keeps every level twofold, so no band's spins are split.", "Coordinates of k are in the reciprocal axes of the conventional cell.", "The remaining notes are on the crystal's structure and ground state.", "The gap in r²SCAN is typically 20 to 30% too narrow, by our tests."], "values": {"r²SCAN_gap_without_the_coupling_eV": 2.39, "r²SCAN_gap_with_the_coupling_eV": 2.39, "valence_top_at": "Γ", "conduction_bottom_at": "zone-boundary point k = (1, 0, 0)", "valence_spin_splitting_meV": 0, "valence_spin_splitting_coefficient_α_eV_Å": 0, "conduction_spin_splitting_meV": 0, "conduction_spin_splitting_coefficient_α_eV_Å": 0}, "structure": {"cell": {"a": 16.381, "b": 11.032, "c": 5.353, "beta": 108.41}, "sites": [["Y", "4e", 0, 0.1077, 0.25], ["Y", "4e", 0, 0.6358, 0.25], ["Y", "8f", 0.1679, 0.1162, 0.8789], ["Mo", "8f", 0.1545, 0.3594, 0.4399], ["O", "8f", 0.0722, 0.2355, 0.5838], ["O", "8f", 0.08, 0.4682, 0.4872], ["O", "8f", 0.0917, 0.0187, 0.0787], ["O", "8f", 0.106, 0.2801, 0.1339], ["O", "8f", 0.2281, 0.296, 0.7408], ["O", "8f", 0.2354, 0.4482, 0.3643]], "relaxed_in": "r²SCAN", "starting_structure": "a measured one from the Crystallography Open Database"}, "ground_state": {"method": "r²SCAN", "program": "dft", "energy_above_hull_meV_per_atom": 0, "magnetic_order": "none"}, "notes_on_the_results": {"notes": ["Without the coupling, neither edge is a threefold level that lies clear of the other bands, so no split-off energy is given."]}, "run_times": {"this_property": ["r²SCAN+SOC single point with band energies (36 atoms, 24 k-points, with a search for the band edges): 47 min on 16 vCPUs (AMD EPYC)."]}}